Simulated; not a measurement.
{"formula": "SnSe2", "space_group": "I-42d", "property": "spin–orbit splittings at the band edges", "method": {"name": "r²SCAN with spin–orbit coupling", "program": "dft", "known_error": "In our tests on 11 semiconductors with no atom heavier than tellurium, r²SCAN's split-off energies were typically 5% under the measured ones (in Carrier and Wei, arXiv:cond-mat/0403409), while its gaps are usually too narrow, and its spin splittings have had only one test against measurement (Sakano et al., arXiv:1205.3005)."}, "notes": ["The bands, and so the gap, were made self-consistent with spin–orbit coupling, with no atom moved.", "Coordinates of k are in the reciprocal axes of the conventional cell.", "The remaining notes are on the crystal's structure and ground state.", "The gap in r²SCAN+rVV10 is typically 20 to 30% too narrow, by our tests."], "structure": {"cell": {"a": 5.818, "c": 10.801}, "sites": [["Sn", "4a", 0, 0, 0], ["Se", "8d", 0.2739, 0.25, 0.125]], "relaxed_in": "r²SCAN+rVV10", "starting_structure": "a calculated one from the Alexandria database"}, "values": {"r²SCAN_gap_without_the_coupling_eV": 1.52, "r²SCAN_gap_with_the_coupling_eV": 1.45, "valence_top_at": "near k = (0.02, 0, 0)", "conduction_bottom_at": "Γ", "valence_split_off_energy_eV": 0.34, "valence_spin_splitting_meV": 12, "valence_spin_splitting_coefficient_α_eV_Å": 0.26, "conduction_spin_splitting_meV": 0, "conduction_spin_splitting_coefficient_α_eV_Å": 0.09}, "measured": ["Measured on SnSe2 (P-3m1): band gap 1.05 eV (approximate value).", "Measured on SnSe2 (CdI2 type (C6), P-3m1): band gap 1.0 eV (indirect).", "Measured on SnSe2 (P-3m1): band gap 1.23 eV (piezoreflectance and absorption)."], "ground_state": {"method": "r²SCAN+rVV10", "program": "dft", "energy_above_hull_meV_per_atom": 67, "magnetic_order": "none"}, "notes_on_the_results": {"notes": ["Without the coupling, the valence edge at Γ has three levels within 190 meV. With it, the second pair of levels there lies 151 meV lower than the first, and the third 442 meV lower. That fits one threefold level which the crystal field has split, with a split-off energy of 338 meV, though the levels' orbitals weren't examined.", "Without the coupling, the conduction edge isn't a threefold level that lies clear of the other bands, so it gets no split-off energy.", "Spins at the valence edge: the band's two branches lie 12 meV apart. The edge lies 0.022 Å⁻¹ from Γ, where time reversal makes them meet, and 2.8 meV higher than the band there. Near Γ they part by 2αk, with a linear coefficient α of 0.26 eV Å across [0 0 1] and next to nothing along it. The spins turn the opposite way to k as k goes round the point, in Dresselhaus's pattern. Their component along any one axis makes up at most 50% of their squared length, with each direction of k weighted by its splitting squared. Rashba's pattern makes up 0% of the spins' squared length, with the same weights.", "Spins at the conduction edge: the band's two branches lie within 1 meV of each other. Near Γ they part by 2αk, with a linear coefficient α of 0.09 eV Å across [0 0 1] and next to nothing along it. The spins turn the opposite way to k as k goes round the point, in Dresselhaus's pattern. Their component along any one axis makes up at most 50% of their squared length, with each direction of k weighted by its splitting squared. Rashba's pattern makes up 0% of the spins' squared length, with the same weights.", "The remaining notes are on the crystal's structure and ground state.", "The crystal lies 67 meV per atom above another structure of this formula, a measured one (COD 1548807) in space group P-3m1."]}, "run_times": {"this_property": ["r²SCAN single point, 2 runs (6 atoms): 9 s (75 k-points) and 12 s (200 k-points) on 4 vCPUs (AMD EPYC).", "r²SCAN single point with band energies, 2 runs (6 atoms, 75 k-points): 6 s (bands at 3 k-points) and 12 s (bands at 38 k-points) on 4 vCPUs (AMD EPYC).", "r²SCAN+SOC single point with band energies (6 atoms, 75 k-points, with a search for the band edges over many further k-points): 20 s on 16 vCPUs (AMD EPYC).", "Together these used 7.9 vCPU-minutes."]}}